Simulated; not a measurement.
{"formula": "C2H10N2O6P2Zn2", "space_group": "P2_1/c", "property": "orbital make-up of the electronic states", "method": {"name": "r²SCAN+rVV10, with Löwdin's projections of the states", "program": "our DFT code", "known_error": "In our tests on 61 crystals, our DFT code and VASP agreed within 0.05 eV on a centre and 1 point on a share nine times in ten, but another choice of orbitals often changes a share by 10 to 60% of itself, and typically moves a centre by 0.1 eV, or by 0.3 for an early metal's d and 0.7 for a metal's p."}, "notes": ["Our DFT code projects the states on free atoms' orbitals, made orthogonal by Löwdin's method, and our own script averages over energy, so counts and shares are approximate.", "A shell's centre is the mean energy of the middle 80% of its filled states, over all its element's atoms, and its marks are the means around their 10% and 90% points. Its count includes its share of the bonds, so a formally empty shell has one too.", "What a shell has below the lowest energy that is counted, as in the 2s bands of N, O and F, is left out, so its count can be short.", "In our tests against measurement (in arXiv:1505.05245 and arXiv:2007.11150), r²SCAN put the d states of Zn and Cd 1.6 to 3.2 eV too high.", "Energies are from the valence-band top, and states are counted down to −12 eV, or −17 for Zn 3d. A shell may have gaps between its marks, so its centre is a mean and needn't be a level. Weight in a distant band can pull a mark far out, and the centre too.", "The shares of the highest filled and the lowest empty state are means over any states that are degenerate with them. Those within 0.3 eV can differ, since a flatter band nearby can outweigh that state.", "The remaining notes are on the crystal's structure and ground state.", "The gap in r²SCAN+rVV10 is typically 20 to 30% too narrow, by our tests."], "caution": "Some of these results are doubtful; see the notes after them.", "structure": {"cell": {"a": 5.862, "b": 10.889, "c": 8.49, "beta": 118.88}, "sites": [["N", "4e", 0.1849, 0.1095, 0.4292], ["H", "4e", 0.0888, 0.1873, 0.4328], ["H", "4e", 0.1505, -0.0002, 0.7054], ["H", "4e", 0.141, 0.5818, 0.9278], ["H", "4e", 0.3524, 0.1076, 0.5506], ["H", "4e", 0.3836, 0.6423, 0.463], ["Zn", "4e", 0.276, 0.1203, 0.2317], ["C", "4e", 0.0305, 0.0005, 0.4224], ["P", "4e", 0.3071, 0.6541, 0.5958], ["O", "4e", 0.0101, 0.6658, 0.4998], ["O", "4e", 0.4042, 0.5404, 0.7151], ["O", "4e", 0.433, 0.7304, 0.2047]], "relaxed_in": "r²SCAN+rVV10", "starting_structure": "a measured one from the Crystallography Open Database"}, "values": {"filled_shells": {"N 2p": {"electrons_per_atom": 4.1, "centre_eV": -4.61, "lower_mark_eV": -7.7, "upper_mark_eV": -0.6}, "H 1s": {"electrons_per_atom": 0.7, "centre_eV": -4.61, "lower_mark_eV": -8.8, "upper_mark_eV": -1.2}, "Zn 3d": {"electrons_per_atom": 9.9, "centre_eV": -3.95, "lower_mark_eV": -5.6, "upper_mark_eV": -1.9}, "C 2p": {"electrons_per_atom": 2.9, "centre_eV": -4.42, "lower_mark_eV": -7.7, "upper_mark_eV": -1.6}, "P 3p": {"electrons_per_atom": 1.4, "centre_eV": -5.32, "lower_mark_eV": -6.8, "upper_mark_eV": -2.4}, "O 2p": {"electrons_per_atom": 5.2, "centre_eV": -2.75, "lower_mark_eV": -6.5, "upper_mark_eV": -0.6}}, "shares_within_0.3_eV_of_the_valence_band_top_percent": {"O 2p": 55, "N 2p": 22, "Zn 3d": 10, "C 2p": 6, "H 1s": 2, "the rest": 4}, "shares_within_0.3_eV_of_the_conduction_band_bottom_percent": {"H 1s": 11, "P 3p": 8, "O 2p": 5, "C 2p": 4, "N 2p": 2, "the rest": 69}, "shares_of_the_highest_filled_state_percent": {"O 2p": 47, "N 2p": 30, "Zn 3d": 9, "C 2p": 8, "H 1s": 2, "the rest": 4}, "shares_of_the_lowest_empty_state_percent": {"H 1s": 10, "P 3p": 7, "C 2p": 5, "O 2p": 3, "N 2p": 2, "the rest": 73}}, "ground_state": {"method": "r²SCAN+rVV10", "program": "our DFT code", "energy_above_hull_meV_per_atom": 76, "magnetic_order": "none"}, "notes_on_the_results": {"notes": ["The rest of the states lies in shells that aren't named, such as most elements' outer s, or in no orbital, as between the atoms. At the conduction-band bottom it is so large that the named shells are a poor description. Most metals' empty p shells aren't projected on, so their neighbours' counts and shares take in part of that weight."]}, "run_times": {"this_property": ["Our DFT code, r²SCAN+rVV10 single point with density of states (48 atoms, 60 k-points, 400-point k-mesh for the density of states): 71 s on 16 vCPUs (AMD EPYC)."]}}